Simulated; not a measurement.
{"reaction": "SnMe3(NEt2) → SnMe2(NEt2) + Me", "what": "Loss of Me from (diethylamido)trimethyltin as a radical, in the gas", "ligands": {"Me": "methyl", "NEt2": "diethylamido"}, "about": "Each species is calculated as one uncharged molecule in vacuum, in its lowest form found, whatever its form in a real solid, liquid or vapour. Molecules are chosen to fill series, and some have never been made.", "series": ["Loss of Me from MMe3(NEt2) as a radical, in the gas", "Loss of X from Sn(NEt2)X3 as a radical, in the gas", "Loss of Me from SnMe3Z as a radical, in the gas"], "method": {"program": "The DFT code, in Gaussian basis sets, with all electrons and scalar relativity (X2C).", "structures": "Shapes, conformers and spins were searched with the learned potential OrbMol-v2. The lowest few of each spin were then relaxed in PBE0-D3(BJ), which also gave the harmonic vibrations. That used x2c-TZVPPall on C and H, and the energies' basis on other atoms.", "energies": "Single points on those structures, each with a search for lower electronic states, in x2c-TZVPPall (quadruple zeta from K on) with added diffuse functions, and with no counterpoise correction. Open shells are unrestricted, and so is a singlet where that lowers it. Each species has the spin that is lowest in ωB97M-V, which is the main method. ωB97M(2) is a double hybrid.", "CCSD(T)": "On restricted Hartree–Fock orbitals, in x2c-TZVPPall, plus MP2's change on going to x2c-QZVPPall with added diffuse functions. Hf to Hg instead have cc-pwCVTZ-PP and cc-pwCVQZ-PP, with core potentials. The valence is correlated, with any shells just under it, and the rest is frozen. It isn't extrapolated to a complete basis.", "thermal_terms": "An ideal gas at 1 bar, of rigid rotors with PBE0-D3(BJ)'s unscaled harmonic vibrations. The entropy of modes under about 100 cm⁻¹ is damped by Grimme's formula. Only one conformer counts, so entropies and free energies of floppy molecules are rough. All the methods share these terms, and the spin–orbit shift.", "charges_and_bond_orders": "Intrinsic charges and spin populations come from the DFT code's own form of intrinsic atomic orbitals, and bond orders are Wiberg–Mayer indices in similar orbitals.", "spin_orbit_coupling": "Its shift is that of self-consistent two-component PBE0, in a triple-zeta basis with spin–orbit core potentials on heavy atoms. A light degenerate radical has its first-order lowering instead, and a free F, Cl or Br atom has its hydride's shift plus that lowering (an atom's from the DFT code's built-in PBE atom)."}, "check_against_measurements": "On 36 measured main-group bond enthalpies (nearly all to H, halogens or alkyls, and none of them to Ga or In), ωB97M-V is off by a mean of 10 kJ/mol (3.1%), and passes the marks that were set beforehand. Its changes between like molecules are 18% off, and 40 of the 40 clear ones have the right sign. The other methods' mean errors are PBE0-D3(BJ) 4.7% on 39, r²SCAN-D4 5.4% on 39, ωB97M(2) 3.3%, CCSD(T) 3.3% on 38. Cases that the two ωB97M functionals were probably fitted to don't count for those.", "check_of_the_search": "Of 139 random reactions that were searched again, with 2.5 times the effort and other random starts, 0 of 263 species and 2 of 32 saddles came out over 4 kJ/mol lower. The largest fall in a barrier was 41 kJ/mol (13%). The reaction enthalpies moved by a mean of 0.1 kJ/mol (0.04%). That leaves out 1 whose repeat hadn't ended.", "products_less_reactants": {"enthalpy_at_298_K_kJ_per_mol": {"ωB97M-V": 283.1, "PBE0-D3(BJ)": 268.3, "r²SCAN-D4": 244.9, "ωB97M(2)": 285.3, "CCSD(T)": 281.0}, "agreement": "The 5 values agree on its sign. They span 40 kJ/mol, or 14% of ωB97M-V's.", "its_parts_kJ_per_mol": {"ωB97M-V electronic energy": 297.1, "spin–orbit shift": -0.2, "PBE0-D3(BJ) zero-point energy": -18.6, "heating to 298 K": 4.8}, "PBE0-D3(BJ)_entropy_at_298_K_J_per_mol_K": 164, "ωB97M-V_Gibbs_energy_at_1_bar_kJ_per_mol": {"298 K": 234, "500 K": 201, "700 K": 167}, "D3(BJ)_dispersion's_part_of_PBE0's_value_kJ_per_mol": 11.6}, "the_broken_bond_in_PBE0-D3(BJ)": {"ligand": "Me", "distances_Å": {"Sn–C": 2.151}, "bond_order": 0.85, "relaxed_force_constant_N_per_m": 206, "ligand's_intrinsic_charge_e": -0.3, "ligand's_Bader_charge_e": -0.39, "electronic_energy_to_part_the_unrelaxed_fragments_kJ_per_mol": 320, "their_relaxation_afterwards_kJ_per_mol": {"the rest": -6, "the ligand": -32}}, "ceilings_on_the_rate": {"method": "A rough ceiling, as no path was searched: the equilibrium constant, times the rate at which the two products would rejoin if every collision of hard spheres 5 Å across did so, and at most kT/h. A barrier to rejoining, a change of spin or the need to line up makes the real rate lower, perhaps by powers of ten. It's the forward rate alone, in the high-pressure limit, so a small molecule at a reactor's pressure can be far slower, and a surface far faster. The rates aren't checked against measurements, and an error of 10 kJ/mol changes one 8-fold at 300 °C. The methods share their entropies, whose error can be tenfold too, and isn't in the spread.", "200 °C": {"log10_of_the_rate_per_s": {"ωB97M-V": -12.6, "PBE0-D3(BJ)": -11.0, "r²SCAN-D4": -8.4, "ωB97M(2)": -12.9, "CCSD(T)": -12.4}, "spread_across_methods_in_powers_of_ten": 4.5, "in_ωB97M-V": {"set_by": "the products' parting", "ΔH_kJ_per_mol": 283, "log10_of_the_prefactor_of_exp(−ΔH/RT)_per_s": 18.6}}, "300 °C": {"log10_of_the_rate_per_s": {"ωB97M-V": -7.2, "PBE0-D3(BJ)": -5.9, "r²SCAN-D4": -3.7, "ωB97M(2)": -7.4, "CCSD(T)": -7.0}, "spread_across_methods_in_powers_of_ten": 3.7, "in_ωB97M-V": {"set_by": "the products' parting", "ΔH_kJ_per_mol": 283, "log10_of_the_prefactor_of_exp(−ΔH/RT)_per_s": 18.6}}, "400 °C": {"log10_of_the_rate_per_s": {"ωB97M-V": -3.4, "PBE0-D3(BJ)": -2.3, "r²SCAN-D4": -0.4, "ωB97M(2)": -3.6, "CCSD(T)": -3.2}, "spread_across_methods_in_powers_of_ten": 3.1, "in_ωB97M-V": {"set_by": "the products' parting", "ΔH_kJ_per_mol": 282, "log10_of_the_prefactor_of_exp(−ΔH/RT)_per_s": 18.5}}}, "species": [{"species": "SnMe3(NEt2)", "name": "(diethylamido)trimethyltin", "formula": "C7H19NSn", "spin": "singlet", "starts_relaxed": {"by the learned potential": 36, "by DFT, until clearly higher": 3}, "in_PBE0-D3(BJ)": {"bonds_to_the_centre": [{"ligand": "Me", "count": 3, "distances_Å": {"Sn–C": 2.143}, "bond_order": 0.87, "relaxed_force_constant_N_per_m": 214, "ligand's_intrinsic_charge_e": -0.28}, {"ligand": "NEt2", "count": 1, "distances_Å": {"Sn–N": 2.054}, "bond_order": 0.78, "relaxed_force_constant_N_per_m": 245, "ligand's_intrinsic_charge_e": -0.38}], "angles_degrees": {"C–Sn–C": [110, 111], "C–Sn–N": [106, 109, 110]}, "centre's_charge_e": {"intrinsic": 1.25, "Bader": 1.74}, "dipole_moment_D": 0.64, "highest_filled_level_eV": -5.65, "orbital_gap_eV": 5.31, "zero_point_energy_kJ_per_mol": 646.6, "entropy_at_298_K_J_per_mol_K": 523, "strongest_harmonic_infrared_bands_[cm⁻¹,km/mol]": [[775, 134], [1226, 73], [2932, 76], [2986, 127], [3108, 94]], "atoms_Å": "Sn 0.000 0.000 0.000; C -1.849 0.072 -1.082; H -2.292 -0.924 -1.100; H -1.671 0.399 -2.107; H -2.549 0.759 -0.609; C 0.615 1.970 0.609; H -0.123 2.406 1.281; H 0.723 2.620 -0.260; H 1.571 1.916 1.129; C 1.505 -0.955 -1.190; H 2.448 -1.021 -0.647; H 1.185 -1.961 -1.463; H 1.667 -0.382 -2.103; C -2.246 -0.021 2.475; C -0.918 -0.669 2.810; N -0.249 -1.204 1.646; C 0.859 -2.075 1.977; C 2.070 -1.406 2.619; H -2.761 0.291 3.385; H -2.118 0.873 1.859; H -2.889 -0.715 1.931; H -0.306 0.059 3.370; H -1.099 -1.501 3.506; H 1.181 -2.593 1.069; H 0.489 -2.859 2.654; H 2.853 -2.138 2.832; H 2.495 -0.647 1.956; H 1.808 -0.917 3.559"}}, {"species": "SnMe2(NEt2)", "name": "(diethylamido)dimethyltin", "formula": "C6H16NSn", "spin": "doublet", "⟨S²⟩_in_ωB97M-V": 0.756, "starts_relaxed": {"by the learned potential": 32, "by DFT, until clearly higher": 3}, "in_PBE0-D3(BJ)": {"bonds_to_the_centre": [{"ligand": "Me", "count": 2, "distances_Å": {"Sn–C": 2.173}, "bond_order": 0.89, "relaxed_force_constant_N_per_m": 182, "ligand's_intrinsic_charge_e": -0.27}, {"ligand": "NEt2", "count": 1, "distances_Å": {"Sn–N": 2.054}, "bond_order": 0.94, "relaxed_force_constant_N_per_m": 238, "ligand's_intrinsic_charge_e": -0.27}], "angles_degrees": {"C–Sn–C": [108], "C–Sn–N": [102]}, "centre's_charge_e": {"intrinsic": 0.82, "Bader": 1.21}, "centre's_intrinsic_spin_population": 0.58, "dipole_moment_D": 0.47, "highest_filled_level_eV": -5.01, "orbital_gap_eV": 2.57, "zero_point_energy_kJ_per_mol": 549.7, "entropy_at_298_K_J_per_mol_K": 493, "strongest_harmonic_infrared_bands_[cm⁻¹,km/mol]": [[1218, 60], [1393, 62], [2993, 65], [3045, 63], [3121, 88]], "atoms_Å": "Sn 0.000 0.000 0.000; C -0.670 1.522 -1.399; H -1.649 1.247 -1.791; H -0.746 2.471 -0.865; H 0.026 1.626 -2.230; C -1.476 -0.164 1.586; H -1.630 0.826 2.018; H -1.141 -0.851 2.362; H -2.414 -0.531 1.172; C 3.643 0.749 -0.427; C 2.561 1.634 0.181; N 1.559 0.935 0.954; C 1.999 0.480 2.257; C 1.988 1.592 3.297; H 4.182 0.189 0.338; H 4.372 1.349 -0.976; H 3.200 0.029 -1.119; H 2.059 2.185 -0.620; H 3.035 2.396 0.813; H 3.002 0.035 2.211; H 1.335 -0.320 2.596; H 2.649 2.412 3.014; H 2.322 1.215 4.267; H 0.980 1.996 3.409"}}, {"species": "Me", "name": "methyl radical", "formula": "CH3", "smiles": "[CH3]", "spin": "doublet", "⟨S²⟩_in_ωB97M-V": 0.753}], "run_times": ["search over shapes, conformers and spins, with the learned potential OrbMol-v2, 3 runs (4 to 28 atoms): 14 to 381 s each on 4 vCPUs (AMD EPYC).", "PBE0-D3(BJ) relaxations and vibrations, in the DFT code (28 atoms): 289 s on 16 vCPUs (AMD EPYC).", "single points in four functionals, with PBE0's charges and bond orders, in the DFT code (28 atoms): 164 s on 16 vCPUs (AMD EPYC).", "PBE0-D3(BJ) relaxations and vibrations, in the DFT code (24 atoms): 823 s on 8 vCPUs (AMD EPYC).", "single points in four functionals, with PBE0's charges and bond orders, in the DFT code (24 atoms): 166 s on 8 vCPUs (AMD EPYC).", "PBE0-D3(BJ) relaxations and vibrations, in the DFT code (4 atoms): 14 s on 4 vCPUs (Intel Xeon).", "single points in four functionals, with PBE0's charges and bond orders, in the DFT code (4 atoms): 15 s on 4 vCPUs (AMD EPYC).", "PBE0 single points without and with spin–orbit coupling, in the DFT code, 2 runs (24 to 28 atoms): 28 to 110 s each on 8 vCPUs (AMD EPYC).", "CCSD(T) in a triple-zeta basis, and MP2 in a quadruple-zeta one, in the DFT code, 2 runs (24 to 28 atoms): 36 to 59 s each on one H200.", "PBE0 single points without and with spin–orbit coupling, in the DFT code (4 atoms): 3 s on 4 vCPUs (AMD EPYC).", "CCSD(T) in a triple-zeta basis, and MP2 in a quadruple-zeta one, in the DFT code (4 atoms): 4 s on 4 vCPUs (AMD EPYC).", "PBE0-D3(BJ) single points of the two unrelaxed fragments, in the DFT code (24 atoms): 15 s on 8 vCPUs (AMD EPYC)."]}